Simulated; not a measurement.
{"formula": "CoTiTe2", "space_group": "Cmce", "property": "magnetocrystalline anisotropy and orbital moments", "method": {"name": "r²SCAN with spin–orbit coupling, in the projected form, by second variation, summed by tetrahedra, without the spins' canting", "program": "dft", "known_error": "On 20 ferromagnetic metals in our tests, given their measured structures and orders, it had the measured easy direction for 16 and the anisotropy constant within a factor of two for 10, but another order can reverse its sign. r²SCAN has no unique form for spins that can tilt. On 60 random magnets with small cells, in the DFT code but with smearing, older PAW data and coarser k-meshes, the spin–orbit part in its multicollinear form, which we trust less, differed from the projected form's by a median of 21%, and had the other sign for 6."}, "notes": ["The anisotropy is for 0 K, and includes the dipolar energy. We haven't tested the orbital moments against measurements.", "An element's sites are numbered as they come in the structure.", "The remaining notes are on the crystal's structure and ground state.", "r²SCAN+rVV10 can give a metal moments that are too large, or that the real one lacks, and can choose the wrong order.", "r²SCAN puts the magnetic metals Cr, Fe and Co too low in energy beside many of their compounds, so this crystal's energy above the hull may be too high."], "caution": "The crystal's structure or ground state is in some doubt; see the notes after the results.", "values": {"anisotropy_constant_MJ_per_m3": 1.37, "anisotropy_energy_meV_per_magnetic_atom": 0.78, "easy_axis": "b", "hard_axis": "a", "direction_is_clear_of_the_k_point_error": true, "spin_magnetisation_T": 0.13, "orbital_moments_μB": {"spins along b": {"Co": 0.067, "Ti": -0.002, "Te2": -0.002}, "spins along c": {"Co": 0.05, "Ti": -0.003, "Te2": 0.002}}}, "structure": {"cell": {"a": 7.8, "b": 14.687, "c": 6.33}, "sites": [["Co", "8f", 0, 0.0581, 0.147], ["Ti", "8d", 0.2842, 0, 0], ["Te", "8e", 0.25, 0.158, 0.25], ["Te", "8f", 0, 0.1069, 0.7544]], "relaxed_in": "r²SCAN+rVV10", "starting_structure": "a calculated one, made by putting other elements into a structure from the Materials Project or the Crystallography Open Database and relaxing it with the learned potential PET-OMat"}, "ground_state": {"method": "r²SCAN+rVV10", "program": "dft", "energy_above_hull_meV_per_atom": 72, "magnetic_order": "ferrimagnetic", "kind_of_order_is_decided_in_this_method": false}, "notes_on_the_results": {"notes": ["Spin–orbit coupling is added to the collinear state by second variation. In r²SCAN the spin moments within atomic spheres are Co 1.33, Ti −0.36, Te1 0.05, Te2 0.05 μB. The magnetic atoms are taken to be those of Co.", "The easiest direction is b. Spins along c cost 0.78 meV per magnetic atom more, and along a, the hardest, 1.00. The barrier between the first two is K = 1.37 MJ/m³, to within about 0.09 from the k-points and how they are summed.", "In meV per magnetic atom, the energy along c less that along b is made of +0.68 from spin–orbit coupling in second variation with smearing, +0.10 from removing the smearing and +0.00 from the dipolar fields between the atoms (without a sample's shape). Half the change in each element's spin–orbit energy is Co −0.12, Ti +0.03, Te +0.66. That splits what two elements cause together equally between them, and would add up to the first part if second order were exact.", "Orbital moments are means over a site's atoms, projected on orthogonalised (Löwdin) atomic orbitals, in second variation, and positive where parallel to the atom's spin.", "The anisotropy field 2|K|/M would be 27.1 T and the hardness 10.31, but no field, magnetic hardness or energy product is given as a value where μ₀M is under 0.2 T.", "The dipolar part is summed over the spin density of the run without spin–orbit coupling. It leaves out each atom's field on itself, taking an atom to be all the points that lie nearest to it.", "In its projected form, r²SCAN sees the spin density only along the direction that is being tested, so a tilt of the spins away from that direction has no exchange field. Symmetry lets the spins cant when they lie along some of these directions. The projected form leaves out the energy of that canting, which can exceed the whole anisotropy, and reverse its sign.", "The finest k-mesh has 4,050 points. The directions' energies are summed on it by tetrahedra, which have no smearing but converge more slowly with the k-mesh. The density, the spin and orbital moments and the elements' shares have a Gaussian smearing of 0.1 eV. The PAW data and the cutoff, of 561 eV, are the defaults of the DFT code.", "The remaining notes are on the crystal's structure and ground state.", "Another structure of this formula, one from our own calculations in space group P3m1, lies 47 meV per atom below the crystal.", "The magnetic order is undecided, since the lowest states are too close to rank with confidence."]}, "run_times": {"this_property": ["r²SCAN single point (16 atoms, 150 k-points, spin-polarised): 48 s on 8 vCPUs (Intel Xeon).", "NumPy and SciPy, dipolar sum over the spin density: 10 s on 8 vCPUs (Intel Xeon).", "r²SCAN single point with force-theorem magnetic anisotropy, continued from the converged state, 2 runs (16 atoms, 150 k-points, spin-polarised): 5.9 min (1,200-point k-mesh for the non-self-consistent bands) and 12 min (4,050-point k-mesh for the non-self-consistent bands) on 8 vCPUs (Intel Xeon).", "Together these used 2.4 vCPU-hours."]}}